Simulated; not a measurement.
{"formula": "Ba3CaRu2O9", "space_group": "P-3m1", "property": "magnetic ordering temperature, exchange couplings and magnons", "method": {"name": "r²SCAN linear response, with a classical Monte Carlo", "program": "The DFT code and UppASD 6.0.2", "known_error": "On insulators it came within a fifth of the measured ordering temperature for 10 of 16 in our first test, but within a quarter for only 3 of 11 in a second, where it gave 0.5 to 5 times the measured one."}, "notes": ["The spins are turned slightly, with all the electrons free to relax, and the energy is mapped on E = −Σ J e·e over pairs of unit vectors, so a positive J favours parallel spins.", "The magnons are from linear spin-wave theory without anisotropy.", "The response is on a k-mesh of 100 points, with 162 empty bands and a smearing of 0.05 eV.", "The Curie–Weiss temperature is much rougher than an ordering temperature, and can have the wrong sign where couplings compete.", "A coupling's neighbours are the number of such pairs that an atom of its first site has, on average.", "With the same couplings, quantum spins S would have mean-field and Curie–Weiss temperatures (S + 1)/S times as large as these classical ones.", "An element's sites are numbered as they come in the structure.", "The remaining notes are on the crystal's structure and ground state.", "r²SCAN can choose the wrong magnetic order, or give one to a crystal that really has none."], "caution": "The crystal's structure or ground state is in some doubt; see the notes after the results.", "values": {"neel_temperature_K": 220, "mean_field_temperature_K": 408, "curie_weiss_temperature_K": -570, "model_keeps_the_order": true, "magnon_bandwidth_meV": 71, "fastest_magnon_speed_km_per_s": 33, "slowest_magnon_speed_km_per_s": 25, "mean_spins_with_what_they_induce_μB": {"Ru": 2.7}, "chief_couplings": [{"pair": "Ru–Ru", "distance_Å": 4.08, "neighbours": 3, "spins": "opposed", "J_meV": -37.3}, {"pair": "Ru–Ru", "distance_Å": 5.81, "neighbours": 6, "spins": "parallel", "J_meV": -3.7}, {"pair": "Ru–Ru", "distance_Å": 5.89, "neighbours": 3, "spins": "opposed", "J_meV": -4.6}]}, "structure": {"cell": {"a": 5.813, "c": 7.162}, "sites": [["Ba", "1a", 0, 0, 0], ["Ba", "2d", "1/3", "2/3", 0.3287], ["Ca", "1b", 0, 0, 0.5], ["Ru", "2d", "1/3", "2/3", 0.8381], ["O", "3e", 0.5, 0, 0], ["O", "6i", 0.1793, 0.8207, 0.687]], "relaxed_in": "r²SCAN", "starting_structure": "a calculated one from the Materials Project"}, "ground_state": {"method": "r²SCAN", "program": "dft", "energy_above_hull_meV_per_atom": 0, "magnetic_order": "antiferromagnetic"}, "notes_on_the_results": {"notes": ["In this calculation it is an insulator. The moment on O2 (0.15 μB) counts as induced, and not as a spin.", "All of one atom's couplings add up to: Ru +105 meV. In such a sum each counts as positive where it favours this order. The model fades them out between 7 and 14 Å, and each sum is of the faded ones, though the chief couplings are given whole. In the model, parallel spins lie 126 meV per spin above this order, with the structure held.", "In the model this order is stable against every small turn, so no spiral, canting or other order lies lower.", "The remaining notes are on the crystal's structure and ground state.", "Without a U, the gap in r²SCAN of a compound with moments on an open d shell can be several times too narrow.", "The ground state leaves out spin–orbit coupling, which is strong on Ru, and can change or remove the moments, and with them the order and any gap."]}, "run_times": {"this_property": ["r²SCAN single point (15 atoms, 100 k-points, spin-polarised, light settings): 12 s on 4 vCPUs (AMD EPYC 9R45).", "r²SCAN single point with exchange couplings (15 atoms, 100 k-points, spin-polarised): 31 s on one H100 GPU.", "UppASD, classical Heisenberg Monte Carlo temperature scan with the model's ground state and spin waves (2 spins and 113 couplings per cell, supercells of some thousands of spins): 14 s on 16 vCPUs (AMD EPYC).", "Together these used 4.5 vCPU-minutes and 31 s of an H100."]}}